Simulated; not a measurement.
{"material": "amorphous SiO₂/largely crystalline HfO₂ with an oxide layer of 75% Zr and 25% Ga", "family": "dipole layers between amorphous silica and largely crystalline hafnia", "design": {"dopant": "Ga", "codopant": "Zr", "share": 75}, "added_cations_1e14_per_cm2": {"Ga": 1.81, "Zr": 5.44}, "method": "Learned potentials made this structure. NEP89 quenched the two films, and PET-MAD relaxed them, and then, with every mass set to 25 u, melted the middle of the stack at 5000 K, held it at 3200 K for 4.5 ps, cooled it to 1400 K in 9 ps and then to 100 K, and relaxed it. r²SCAN at 500 eV (PAW, Γ point, dipole correction) then relaxed it for up to 12 steps, towards 0.12 eV/Å. Atoms tagged 0 stayed where the potentials put them, and those tagged 2 moved as one body. The undoped stacks' and crystalline oxides' values were calculated beforehand in the DFT code, with the same PAW files. A threshold shift is the vacuum step of a blank, which is the same stack with a layer of HfO₂, less this stack's.", "check_against_measurements": "This method missed its check: for six elements, differences between mean shifts were 0.32 V off, where 0.25 was allowed and predicting no change gives 0.44. That supports a large change's direction, and not its size. The other quantities are unchecked. No measured shift was compared for Ga. No measured shift was compared for Zr.", "limits": "There is no silicon channel, gate metal or fixed charge, and the layer was put at the interface by hand. The potentials have no explicit long-range electrostatics. PET-MAD's energies favour large dipoles more than r²SCAN's do, so it probably exaggerates differences between layers. The slab's free faces can set its gap. The melt's height is fixed by an assumed volume for each oxide, which the added thickness mostly repeats.", "note": "This is one small glass. Its step scatters from glass to glass by 0.6 to 1.2 V, depending on the layer, so only the mean of many is a prediction. A state's shares are as the DFT code divides it among the atoms, and another division would give other shares.", "zero_of_the_shifts": "The blank only adds HfO₂ to HfO₂, which should shift nothing, yet its vacuum step lies 0.26 ± 0.05 V from that of the stack with no layer, for an unknown cause. So the zero of these shifts is unsure by about that much, and those from the blank were mostly more negative than the measured ones. This layer's mean shift is negative from the blank and positive from the stack with no layer, so the calculation doesn't show which way it moves a threshold.", "threshold_shift_of_all_cells_V": {"mean": -0.152, "standard_error": 0.068, "cells": 128, "mean_from_the_stack_with_no_layer": 0.113}, "r2SCAN": {"vacuum_step_hafnia_less_silica_eV": -0.286, "slab_gap_eV": 3.67, "highest_filled_state_shares": {"O": 0.94, "Si": 0.0, "Hf": 0.03, "Zr": 0.01, "Ga": 0.02}, "lowest_empty_state_shares": {"O": 0.42, "Si": 0.05, "Hf": 0.08, "Zr": 0.44, "Ga": 0.02}, "threshold_shift_V": -1.568, "largest_force_left_eV_per_angstrom": 0.114, "dopants": {"Ga": {"effective_coordination_number": 4.81, "oxygen_bond_angstrom": 1.91, "share_of_its_oxygens_on_Si": 0.5, "share_of_its_oxygens_on_Hf": 0.6}, "Zr": {"effective_coordination_number": 4.44, "oxygen_bond_angstrom": 2.046, "share_of_its_oxygens_on_Si": 0.3, "share_of_its_oxygens_on_Hf": 0.61}}, "Si_O_Si_bridges": 42, "oxygens_on_one_Si": 12, "O_O_bonds": 0}, "structure_from_the_learned_potentials": {"cell_angstrom": [10.5, 10.5, 29.0], "elements": "O O O O O O O O O O Si O O Si O Si O Si Si Si O O Si O Si Si O O O O O O O O O Si Si Si Si O O O O Si Si Si Si O O O O O O Si O Si Si Si O Si Si O O O Si O O O O O O O Hf O O Hf O O O Hf Hf O Hf O Hf Hf Hf Hf O Hf O O Hf O O O Hf Hf Hf O O O O O O O O O O O O Hf Hf O Hf Hf O O O Hf O O Hf O O O O O Hf O O O O O O Hf O O Hf O O O O Hf Zr O O O O O O O Ga O O O O Zr Ga O Zr O O O Zr Zr Zr", "tags": "00000010100110011001011100111000000101111111001101010010101110101011111111121122221111221121212211222221111222121122121111112121212212212211222211111111111111111111111", "positions_angstrom": [[5.554, 1.892, 6.181], [6.562, 4.452, 5.673], [10.26, 9.547, 7.618], [0.335, 1.472, 8.737], [4.855, 10.169, 7.545], [3.696, 0.195, 5.205], [9.344, 4.982, 11.987], [0.95, 10.071, 5.292], [1.265, 9.213, 12.813], [6.982, 8.707, 7.646], [5.445, 3.518, 6.475], [8.24, 6.259, 14.935], [4.71, 0.768, 11.342], [2.313, 3.588, 6.109], [0.058, 5.784, 7.884], [3.557, 7.011, 9.586], [2.296, 1.563, 15.507], [0.138, 5.9, 6.269], [1.889, 1.726, 8.341], [7.879, 7.613, 14.008], [4.656, 7.613, 8.45], [1.958, 6.966, 9.18], [1.772, 7.778, 13.451], [8.303, 4.139, 9.514], [2.177, 0.62, 5.665], [10.296, 10.442, 8.947], [7.659, 9.469, 19.237], [2.118, 1.077, 11.844], [9.363, 2.468, 11.003], [8.821, 9.131, 5.588], [3.919, 3.954, 6.017], [5.776, 3.847, 8.065], [0.394, 7.495, 5.92], [2.238, 0.575, 7.273], [6.264, 9.827, 5.405], [5.964, 10.248, 11.304], [7.304, 8.705, 6.033], [3.456, 1.718, 11.073], [0.612, 6.055, 9.358], [9.908, 0.315, 12.132], [8.849, 0.169, 9.633], [6.136, 5.059, 10.246], [3.858, 7.776, 10.948], [3.901, 1.364, 15.365], [7.601, 5.665, 6.115], [6.919, 4.729, 8.869], [8.801, 0.969, 11.033], [8.779, 7.469, 12.633], [7.612, 5.646, 7.738], [4.761, 2.187, 16.561], [9.173, 5.46, 5.668], [4.428, 6.948, 16.096], [2.057, 3.175, 7.656], [10.387, 9.056, 6.076], [0.794, 9.889, 10.166], [5.102, 0.3, 6.061], [4.658, 4.776, 10.881], [5.566, 8.991, 8.411], [0.441, 4.538, 10.04], [1.004, 10.374, 11.721], [9.477, 4.024, 10.607], [7.103, 7.134, 5.578], [4.686, 5.564, 12.304], [1.957, 2.213, 5.242], [9.91, 6.55, 11.933], [1.336, 4.87, 5.759], [6.014, 9.623, 9.818], [9.551, 2.645, 13.803], [4.083, 3.268, 11.388], [10.116, 6.918, 10.358], [2.965, 1.708, 9.539], [7.347, 0.679, 11.676], [3.116, 0.111, 19.74], [4.71, 7.086, 20.086], [1.272, 6.992, 20.165], [1.278, 7.174, 22.263], [4.992, 9.718, 19.233], [7.743, 6.871, 20.078], [8.278, 5.808, 23.739], [10.028, 4.509, 23.368], [4.78, 1.925, 22.266], [4.78, 5.805, 23.735], [6.82, 4.938, 19.772], [8.329, 1.582, 20.15], [1.095, 0.857, 16.888], [6.319, 7.95, 19.085], [6.526, 9.758, 23.365], [6.531, 4.512, 23.366], [2.833, 1.352, 18.183], [6.612, 0.668, 19.463], [6.527, 8.285, 21.973], [8.752, 4.361, 19.504], [1.277, 1.923, 22.267], [6.836, 8.165, 17.041], [1.277, 8.614, 23.788], [8.276, 0.556, 23.742], [0.757, 8.079, 18.296], [10.19, 0.85, 19.708], [10.026, 9.759, 23.366], [3.029, 3.035, 21.981], [10.028, 3.035, 21.98], [8.275, 8.615, 23.785], [4.782, 3.365, 23.792], [8.475, 3.742, 16.471], [1.878, 9.477, 16.944], [9.882, 0.437, 15.732], [3.341, 4.566, 17.698], [4.775, 0.556, 23.738], [10.028, 8.285, 21.976], [3.028, 8.286, 21.976], [1.397, 4.456, 19.531], [8.278, 7.173, 22.26], [3.012, 5.748, 19.529], [9.819, 8.075, 16.856], [4.777, 7.174, 22.261], [3.029, 4.509, 23.368], [1.389, 1.62, 20.278], [1.279, 5.804, 23.736], [6.189, 4.381, 15.44], [6.831, 2.529, 16.646], [6.341, 5.898, 18.088], [3.413, 4.769, 14.656], [10.023, 4.144, 17.693], [1.475, 9.55, 19.641], [8.279, 3.366, 23.792], [0.012, 2.181, 18.057], [10.025, 5.756, 21.78], [2.426, 7.025, 17.75], [8.278, 1.922, 22.268], [4.716, 1.628, 20.109], [1.277, 3.363, 23.795], [3.02, 0.507, 21.781], [3.398, 7.989, 13.598], [3.028, 5.758, 21.781], [10.024, 0.507, 21.782], [4.21, 2.945, 18.537], [4.778, 8.613, 23.789], [6.525, 0.507, 21.781], [6.323, 6.381, 16.107], [6.259, 7.227, 13.999], [1.275, 0.555, 23.74], [6.53, 5.757, 21.778], [6.531, 3.036, 21.978], [3.026, 9.76, 23.366], [8.244, 4.076, 14.26], [8.198, 9.098, 14.644], [10.215, 6.133, 18.277], [7.317, 1.841, 14.805], [4.224, 10.268, 15.464], [0.748, 4.477, 16.19], [5.932, 9.088, 12.37], [4.614, 4.421, 19.897], [4.887, 7.568, 12.548], [6.863, 3.926, 12.959], [10.1, 10.113, 18.174], [3.699, 5.379, 9.75], [0.878, 6.663, 12.66], [3.297, 8.553, 15.819], [10.414, 5.481, 19.998], [1.618, 7.456, 15.052], [8.521, 9.428, 16.913], [6.311, 3.026, 18.572], [4.42, 2.043, 13.992], [7.27, 0.781, 17.474], [8.863, 0.839, 14.128], [2.406, 5.488, 16.151], [4.963, 3.934, 13.762]]}, "structure_after_r2SCAN": {"cell_angstrom": [10.5, 10.5, 29.0], "elements": "O O O O O O O O O O Si O O Si O Si O Si Si Si O O Si O Si Si O O O O O O O O O Si Si Si Si O O O O Si Si Si Si O O O O O O Si O Si Si Si O Si Si O O O Si O O O O O O O Hf O O Hf O O O Hf Hf O Hf O Hf Hf Hf Hf O Hf O O Hf O O O Hf Hf Hf O O O O O O O O O O O O Hf Hf O Hf Hf O O O Hf O O Hf O O O O O Hf O O O O O O Hf O O Hf O O O O Hf Zr O O O O O O O Ga O O O O Zr Ga O Zr O O O Zr Zr Zr", "tags": "00000010100110011001011100111000000101111111001101010010101110101011111111121122221111221121212211222221111222121122121111112121212212212211222211111111111111111111111", "positions_angstrom": [[5.554, 1.892, 6.181], [6.562, 4.452, 5.673], [10.26, 9.547, 7.618], [0.335, 1.472, 8.737], [4.855, 10.169, 7.545], [3.696, 0.195, 5.205], [9.182, 4.924, 11.921], [0.95, 10.071, 5.292], [1.15, 9.148, 12.79], [6.982, 8.707, 7.646], [5.445, 3.518, 6.475], [7.961, 6.094, 14.873], [4.686, 0.758, 11.301], [2.313, 3.588, 6.109], [0.058, 5.784, 7.884], [3.519, 7.003, 9.554], [1.915, 1.368, 15.4], [0.138, 5.9, 6.269], [1.889, 1.726, 8.341], [7.628, 7.457, 13.965], [4.656, 7.613, 8.45], [1.896, 6.961, 9.228], [1.591, 7.672, 13.372], [8.274, 4.058, 9.461], [2.177, 0.62, 5.665], [10.296, 10.442, 8.947], [7.211, 9.214, 19.246], [2.061, 1.022, 11.836], [9.336, 2.422, 10.978], [8.821, 9.131, 5.588], [3.919, 3.954, 6.017], [5.776, 3.847, 8.065], [0.394, 7.495, 5.92], [2.238, 0.575, 7.273], [6.264, 9.827, 5.405], [5.909, 10.209, 11.312], [7.304, 8.705, 6.033], [3.402, 1.677, 11.087], [0.544, 6.055, 9.377], [9.846, 0.26, 12.113], [8.831, 0.159, 9.607], [6.117, 5.066, 10.236], [3.802, 7.776, 10.908], [3.525, 1.221, 15.209], [7.601, 5.665, 6.115], [6.919, 4.729, 8.869], [8.77, 0.928, 11.024], [8.559, 7.37, 12.595], [7.612, 5.646, 7.738], [4.384, 2.003, 16.421], [9.173, 5.46, 5.668], [4.108, 6.798, 16.075], [2.057, 3.175, 7.656], [10.387, 9.056, 6.076], [0.767, 9.859, 10.156], [5.102, 0.3, 6.061], [4.615, 4.754, 10.828], [5.566, 8.991, 8.411], [0.393, 4.531, 10.05], [0.933, 10.332, 11.721], [9.429, 3.974, 10.58], [7.103, 7.134, 5.578], [4.543, 5.522, 12.247], [1.957, 2.213, 5.242], [9.705, 6.495, 11.869], [1.336, 4.87, 5.759], [6.014, 9.595, 9.826], [9.202, 2.466, 13.762], [4.012, 3.246, 11.339], [9.944, 6.887, 10.296], [2.942, 1.672, 9.543], [7.323, 0.603, 11.695], [2.69, -0.159, 19.639], [4.232, 6.769, 19.956], [0.779, 6.633, 20.066], [0.772, 6.829, 22.16], [4.563, 9.43, 19.085], [7.292, 6.57, 20.013], [7.772, 5.464, 23.636], [9.522, 4.164, 23.264], [4.275, 1.58, 22.163], [4.275, 5.461, 23.632], [6.342, 4.644, 19.664], [7.767, 1.394, 20.075], [0.747, 0.628, 16.803], [5.899, 7.687, 19.022], [6.02, 9.413, 23.262], [6.025, 4.168, 23.263], [2.408, 1.118, 18.072], [6.13, 0.374, 19.382], [6.021, 7.94, 21.87], [8.28, 4.109, 19.355], [0.772, 1.578, 22.164], [6.529, 7.942, 16.997], [0.771, 8.269, 23.685], [7.77, 0.211, 23.639], [0.367, 7.799, 18.172], [9.61, 0.765, 19.555], [9.52, 9.415, 23.263], [2.523, 2.69, 21.878], [9.523, 2.69, 21.876], [7.769, 8.27, 23.682], [4.276, 3.021, 23.689], [8.12, 3.512, 16.395], [1.521, 9.257, 16.792], [9.494, 0.25, 15.699], [2.887, 4.298, 17.578], [4.269, 0.211, 23.634], [9.522, 7.94, 21.873], [2.522, 7.942, 21.872], [0.765, 4.202, 19.202], [7.772, 6.828, 22.157], [2.541, 5.477, 19.416], [9.517, 7.943, 16.646], [4.271, 6.829, 22.158], [2.524, 4.164, 23.265], [0.896, 1.228, 20.155], [0.773, 5.46, 23.633], [5.876, 4.213, 15.368], [6.481, 2.31, 16.578], [5.906, 5.668, 18.001], [3.128, 4.684, 14.519], [9.742, 3.98, 17.597], [1.34, 9.038, 19.448], [7.773, 3.021, 23.689], [-0.439, 1.945, 17.903], [9.52, 5.412, 21.677], [2.006, 6.721, 17.66], [7.772, 1.578, 22.164], [4.276, 1.357, 19.993], [0.772, 3.018, 23.692], [2.515, 0.163, 21.678], [3.207, 7.859, 13.542], [2.522, 5.413, 21.678], [9.518, 0.162, 21.679], [3.778, 2.69, 18.4], [4.272, 8.269, 23.686], [6.02, 0.163, 21.678], [5.99, 6.2, 16.056], [6.004, 7.099, 13.941], [0.769, 0.21, 23.637], [6.024, 5.413, 21.675], [6.025, 2.691, 21.875], [2.521, 9.416, 23.263], [7.951, 3.927, 14.269], [7.888, 8.944, 14.597], [9.659, 5.999, 18.157], [6.934, 1.608, 14.736], [3.906, 10.138, 15.303], [0.359, 4.371, 16.029], [5.802, 9.067, 12.392], [4.099, 4.124, 19.799], [4.739, 7.53, 12.53], [6.61, 3.798, 12.915], [9.742, 9.841, 18.216], [3.69, 5.369, 9.669], [0.692, 6.604, 12.542], [3.022, 8.425, 15.742], [9.82, 5.276, 19.87], [1.378, 7.3, 14.949], [8.184, 9.234, 16.83], [5.86, 2.836, 18.453], [4.013, 1.948, 13.845], [6.922, 0.571, 17.438], [8.502, 0.667, 14.068], [2.067, 5.318, 16.025], [4.684, 3.823, 13.666]]}, "run_times": ["melt and quench of 2 cells with the learned potential PET-MAD, 64 runs (167 atoms): 3,161 to 8,061 s each on 4 vCPUs (AMD EPYC).", "r²SCAN relaxation, 128 runs (167 atoms): 102 to 1,540 s each on 16 vCPUs (AMD EPYC, Intel Xeon).", "HSE06 single point, 4 runs (167 atoms): 429 to 644 s each on 16 vCPUs (AMD EPYC)."]}